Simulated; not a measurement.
{"formula": "C15H13MnN2O4", "space_group": "P-1", "property": "relaxed structure and formation energy", "method": {"name": "r²SCAN+rVV10", "program": "dft", "known_error": "On molecular and organic crystals with hydrogen in our tests, none with a Hubbard U, it put 14 formation energies 0.1 eV per atom below their measured enthalpies, and made volumes 5% too small, on average. Its competing phases and elements may have used any of our builds. Put on one zero, their energies agreed within 0.13 meV per atom in nine of ten, but about one magnetic run in fifty ended in another state."}, "notes": ["The hull is built from a list of measured and predicted phases of these elements, in the same method. Most of those were relaxed by a learned potential and then loosely by DFT, which in a few left the potential's cell as it was.", "In our tests the cohesive energies of 22 transition metals missed by 0.4 eV per atom on average, and a compound carries its elements' errors in proportion.", "The formation energy leaves out zero-point energy, which matters with so much hydrogen.", "The cohesive energy is relative to free atoms, and not to free molecules.", "An organic compound can lie far above the hull and still keep, since its bonds change only over high barriers.", "The groups are judged by their atoms' distances, and leave out bonds to metals.", "A label such as N1 counts that element's sites, in the structure's order.", "The formation energy is relative to N₂ molecules, H₂ molecules, antiferromagnetic δ-Mn (lower in r²SCAN+rVV10 than its usual form), graphite and O₂ molecules.", "Our list of phases has no other structure of this formula, so none was compared.", "In a crystal of molecules, the gap in r²SCAN+rVV10 was typically 35 to 45% narrower than by G₀W₀ in our tests."], "values": {"formation_energy_eV_per_atom": -0.212, "energy_above_hull_meV_per_atom": 277, "cohesive_energy_eV_per_atom": 5.08, "band_gap_eV": 2.26, "gap_is_direct": false, "least_direct_gap_eV": 2.27, "density_g_per_cm3": 1.64, "volume_Å3_per_atom": 9.86, "magnetic_order": "none", "covalent_groups_of_non_metals_per_formula_unit": {"C10H8N2": 1, "C2H5O": 1, "CO": 3}, "dimensions_of_bonding": 0, "is_polar": false, "nearest_neighbours_Å": {"H–C": 1.08, "C–O": 1.16, "N–C": 1.34, "Mn–C": 1.77}, "neighbours": {"N1 and N2": "2 C at 1.34 to 1.36 Å (118° apart) and 1 Mn at 2.03 Å", "H1, H2, H3, H4, H5, H6, H7, H8, H9, H10, H11, H12 and H13": "1 C at 1.08 to 1.10 Å", "Mn": "4 C (2 at 1.77, 1 at 1.80 and 1 at 2.12 Å) and 2 N at 2.03 Å [MnC₄N₂ octahedron, uneven bonds, angles 79 to 97°]", "C1": "3 H (1 at 1.09 and 2 at 1.10 Å) and 1 O at 1.41 Å", "C2 and C6": "1 N at 1.36 Å and 2 C at 1.39 to 1.46 Å", "C3 and C14": "1 H at 1.08 Å, 1 N at 1.34 Å and 1 C at 1.38 Å (N–C–C 123°)", "C4": "2 H at 1.10 Å (107° apart), 1 O at 1.43 Å and 1 Mn at 2.12 Å (O–C–Mn 113°)", "C5, C7, C8, C9, C11 and C15": "1 H at 1.08 Å and 2 C at 1.38 to 1.39 Å (C–C–C 119 to 120°)", "C10, C12 and C13": "1 O at 1.16 Å and 1 Mn at 1.77 to 1.80 Å (O–C–Mn 173 to 179°)", "O1": "2 C at 1.41 and 1.43 Å (113° apart)", "O2, O3 and O4": "1 C at 1.16 Å"}, "lowest_mixture_of_other_formulas": [{"formula": "C", "share_of_atoms": 0.414}, {"formula": "NH3·H2O", "space_group": "Pbca", "share_of_atoms": 0.4, "formation_energy_eV_per_atom": -0.675}, {"formula": "MnO(OH)", "space_group": "P2_1/c", "share_of_atoms": 0.114, "formation_energy_eV_per_atom": -1.754, "structure_is_from": "the Materials Project"}, {"formula": "CH4", "space_group": "I-43m", "share_of_atoms": 0.071, "formation_energy_eV_per_atom": -0.258, "structure_is_from": "the Materials Project"}], "energy_above_that_mixture_meV_per_atom": 277}, "structure": {"cell": {"a": 6.725, "b": 8.151, "c": 14.07, "alpha": 74.24, "beta": 82.62, "gamma": 68.54}, "sites": [["N", "2i", 0.0774, 0.3884, 0.3464], ["N", "2i", 0.3425, 0.4591, 0.2062], ["H", "2i", 0.0346, 0.7927, 0.7941], ["H", "2i", -0.0128, 0.4261, 0.1658], ["H", "2i", 0.0166, 0.8047, 0.5492], ["H", "2i", 0.1031, 0.5982, 0.9988], ["H", "2i", 0.0772, 0.831, 0.948], ["H", "2i", 0.0946, 0.2276, 0.9518], ["H", "2i", 0.0626, 0.8998, 0.199], ["H", "2i", 0.1474, 0.1574, 0.6867], ["H", "2i", 0.3174, 0.5848, 0.4808], ["H", "2i", 0.3894, 0.2498, 0.5519], ["H", "2i", 0.3358, 0.9414, 0.0686], ["H", "2i", 0.3859, 0.3351, 0.9739], ["H", "2i", 0.3924, 0.6388, 0.8809], ["Mn", "2i", 0.317, 0.2163, 0.2798], ["C", "2i", 0.0113, 0.2619, 0.0195], ["C", "2i", 0.0409, 0.5683, 0.3079], ["C", "2i", 0.0517, 0.6605, 0.5794], ["C", "2i", 0.0795, 0.2794, 0.1772], ["C", "2i", 0.1256, 0.2993, 0.6564], ["C", "2i", 0.1915, 0.6082, 0.2289], ["C", "2i", 0.1859, 0.7831, 0.18], ["C", "2i", 0.2214, 0.5355, 0.5415], ["C", "2i", 0.2597, 0.3512, 0.5807], ["C", "2i", 0.2463, 0.0232, 0.338], ["C", "2i", 0.3381, 0.8062, 0.1066], ["C", "2i", 0.4822, 0.8431, 0.6316], ["C", "2i", 0.4937, 0.9061, 0.7985], ["C", "2i", 0.4895, 0.4832, 0.1351], ["C", "2i", 0.5067, 0.3472, 0.9162], ["O", "2i", 0.1672, 0.2421, 0.0842], ["O", "2i", 0.1944, 0.8986, 0.3738], ["O", "2i", 0.3468, 0.8985, 0.5756], ["O", "2i", 0.369, 0.9841, 0.8503]], "relaxed_in": "r²SCAN+rVV10", "before_relaxation": {"source": "a measured one from the Crystallography Open Database", "space_group": "P-1", "cell": {"a": 6.967, "b": 8.502, "c": 14.192, "alpha": 74.05, "beta": 81.88, "gamma": 69.17}, "sites": [["N", "2i", 0.0809, 0.3838, 0.3422], ["N", "2i", 0.3466, 0.4527, 0.2055], ["H", "2i", 0.0066, 0.7841, 0.7964], ["H", "2i", 0.0228, 0.3954, 0.1547], ["H", "2i", 0.0307, 0.7786, 0.558], ["H", "2i", 0.0574, 0.6409, 0.9924], ["H", "2i", 0.0568, 0.8308, 0.9453], ["H", "2i", 0.0935, 0.2056, 0.9648], ["H", "2i", 0.1012, 0.8563, 0.1979], ["H", "2i", 0.1281, 0.2025, 0.6861], ["H", "2i", 0.3003, 0.5795, 0.4984], ["H", "2i", 0.3543, 0.2856, 0.5627], ["H", "2i", 0.36, 0.8936, 0.0802], ["H", "2i", 0.3928, 0.3485, 0.9583], ["H", "2i", 0.4051, 0.6182, 0.8794], ["Mn", "2i", 0.316, 0.2179, 0.2771], ["C", "2i", 0.0272, 0.2392, 0.0237], ["C", "2i", 0.0493, 0.5559, 0.3048], ["C", "2i", 0.051, 0.6614, 0.5847], ["C", "2i", 0.0942, 0.2713, 0.1728], ["C", "2i", 0.1107, 0.3195, 0.66], ["C", "2i", 0.2024, 0.5941, 0.2278], ["C", "2i", 0.2031, 0.7606, 0.1817], ["C", "2i", 0.2126, 0.5428, 0.5484], ["C", "2i", 0.2448, 0.3684, 0.5863], ["C", "2i", 0.2526, 0.027, 0.3359], ["C", "2i", 0.3565, 0.7831, 0.1114], ["C", "2i", 0.4914, 0.835, 0.6331], ["C", "2i", 0.4934, 0.9034, 0.7983], ["C", "2i", 0.4941, 0.4783, 0.1366], ["C", "2i", 0.4972, 0.3602, 0.9111], ["O", "2i", 0.1776, 0.2151, 0.0883], ["O", "2i", 0.2091, 0.9042, 0.3721], ["O", "2i", 0.364, 0.8842, 0.5785], ["O", "2i", 0.3689, 0.9833, 0.8461]]}}, "measured": ["Measured at 298 K: a = 6.967 Å, b = 8.502 Å, c = 14.192 Å, α = 74.05°, β = 81.88° and γ = 69.17° (Hevia et al., Organometallics, 2006; COD 4074204). The relaxed volume is 8.5% smaller. In the measured cell, the relaxed fractional coordinates put every atom but H within 0.21 Å of its measured place, and every H within 0.39 Å. A measured place of H is often rough, above all where it was found with X-rays, which hardly see H and put it too near the atom that it is bonded to."], "notes_on_the_results": {"notes": ["DFT reaches this structure both by itself and after a learned potential has taken the relaxation's first steps. No distortion of lower symmetry was looked for, except any that an order of spins or orbitals brings, so the crystal may be unstable against one.", "Its volume ends 8% smaller than in the measured structure from which it began. The calculation leaves out thermal and zero-point expansion.", "The strongest bonds, judged by their lengths, form separate MnC₁₅O₄N₂H₁₃ groups, and the shortest contact between those is H–O at 2.18 Å. Between atoms other than H it is C–O at 3.13 Å.", "No moments survive from a start with parallel spins.", "The band gap is indirect, from the zone-boundary point k = (0, 0.5, 0) to the zone-boundary point k = (0.5, 0, 0.5). The least direct gap lies at the zone-boundary point k = (0, 0.5, 0). Here k is in the reciprocal axes of the conventional cell."]}, "run_times": {"relaxation_and_ground_state": ["The learned potential PET-OMat, first guess at the structure, which DFT may not use (70 atoms): 67 s on 4 vCPUs (AMD EPYC).", "r²SCAN+rVV10 single point, 2 runs (70 atoms, spin-polarised): 11 s (12 k-points) and 26 s (18 k-points) on 16 vCPUs (AMD EPYC).", "r²SCAN+rVV10 relaxation, 5 runs (70 atoms): from 20 s (12 k-points, 10 steps) to 48 s (12 k-points, 8 steps) on 16 vCPUs, summing to 2.5 min.", "r²SCAN+rVV10 single point with band energies, 2 runs (70 atoms, 18 k-points): 15 s (bands at 45 k-points) and 25 s (bands at 95 k-points) on 16 vCPUs (AMD EPYC).", "Together these used 66 vCPU-minutes."]}}